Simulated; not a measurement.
{"formula": "Fe3CoPt4", "space_group": "Pmma", "property": "Bader charges", "method": {"name": "r²SCAN, with Bader's analysis of the density", "program": "our DFT code", "known_error": "In our tests on over 100 crystals, our DFT code's and VASP's mean charges of an element differed by 0.01 e in the median, and by about 0.3 e at most, in perchlorates, where our DFT code's match a calculation with all the electrons."}, "notes": ["A Bader charge is not an oxidation state: in a salt it's usually smaller, and in an alloy it also counts how the atoms share the space.", "Our own script averages the atoms' charges, and gives any maximum of the density on a bond between two like atoms of a non-metal or metalloid to those atoms.", "Electrons between the atoms, as in an electride, count as an atom's unless the density has a maximum there.", "The values leave out spin–orbit coupling.", "The remaining notes are on the crystal's structure and ground state.", "r²SCAN puts the magnetic metals Cr, Fe and Co too low in energy beside many of their compounds, so one that has been made can seem unstable, most of all where that element is among its competing phases.", "r²SCAN can give a metal moments that are too large, or that the real one lacks, and can choose the wrong order."], "structure": {"cell": {"a": 8.758, "b": 5.452, "c": 4.615}, "sites": [["Fe", "2a", 0, 0, 0], ["Fe", "2e", 0.25, 0, 0.3516], ["Fe", "2f", 0.25, 0.5, 0.342], ["Co", "2b", 0, 0.5, 0], ["Pt", "4h", 0, 0.2512, 0.5], ["Pt", "4k", 0.25, 0.2512, 0.8588]], "relaxed_in": "r²SCAN", "starting_structure": "a calculated one from the Alexandria database"}, "values": {"mean_charges_e": {"Fe": 0.81, "Co": 0.51, "Pt": -0.74}, "mean_basin_volumes_Å3": {"Fe": 9.9, "Co": 10.3, "Pt": 17.6}}, "ground_state": {"method": "r²SCAN", "program": "our DFT code", "energy_above_hull_meV_per_atom": 23, "magnetic_order": "ferromagnetic"}, "run_times": {"this_property": ["Our DFT code, r²SCAN single point with Bader charges (16 atoms, 448 k-points, spin-polarised): 77 s on 16 vCPUs (AMD EPYC)."]}}